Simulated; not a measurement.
{"formula": "BaCu2CrS4", "space_group": "I222", "property": "electronic permittivity and Born charges", "method": {"name": "HSE06 perturbation theory, with the ions held, on the structure from r²SCAN, in its magnetic order and averaged over that order's domains", "program": "dft", "known_error": "In our tests of HSE06 on 15 magnetic insulators, beside four in which it gave no value or didn't finish, the electronic permittivity was typically 6% from the measured one, and no crystal's mean error was much over 10%, except in two compounds of Eu, whose values were 20 and 51% too high."}, "notes": ["The indices and the reflectance, at normal incidence, hold well below the gap and above the vibrations, and the polarisability is by Clausius and Mossotti's relation. A single permittivity is a mean over directions, and the single index and the reflectance follow from the mean electronic permittivity. The principal indices are listed lowest first, and the birefringence is their spread.", "Tensors have x along a and y in the plane of a and b, and a Born tensor is that of the atom at its site's listed position, with a row for each direction of the field.", "The remaining notes are on the crystal's structure and ground state.", "r²SCAN can choose the wrong magnetic order, or give one to a crystal that really has none."], "caution": "Some of these results are doubtful; see the notes after them.", "structure": {"cell": {"a": 6.002, "b": 7.379, "c": 8.155}, "sites": [["Ba", "2a", 0, 0, 0], ["Cu", "4j", 0, 0.5, 0.153], ["Cr", "2c", 0, 0, 0.5], ["S", "8k", 0.2066, 0.1713, 0.3378]], "relaxed_in": "r²SCAN", "starting_structure": "a calculated one from the Alexandria database"}, "values": {"electronic_permittivity": 6.77, "refractive_index": 2.6, "principal_refractive_indices": [2.492, 2.543, 2.766], "birefringence": 0.274, "reflectance_below_the_gap": 0.198, "electronic_polarisability_Å3_per_formula_unit": 28.4, "electronic_permittivity_tensor": [[7.65, 0, 0], [0, 6.21, 0], [0, 0, 6.47]], "born_charges_e": [{"site": "Ba", "mean": 2.87, "tensor": [[2.14, 0, 0], [0, 3.11, 0], [0, 0, 3.35]]}, {"site": "Cu", "mean": 0.52, "tensor": [[0.13, -0.07, 0], [-0.09, 0.82, 0], [0, 0, 0.61]]}, {"site": "Cr", "mean": 3.05, "tensor": [[4.16, 0, 0], [0, 2.04, 0], [0, 0, 2.95]]}, {"site": "S", "mean": -1.74, "tensor": [[-1.64, -0.62, 0.24], [-0.53, -1.7, 0.51], [0.26, 0.51, -1.88]]}]}, "ground_state": {"method": "r²SCAN", "program": "dft", "energy_above_hull_meV_per_atom": 123, "magnetic_order": "antiferromagnetic"}, "notes_on_the_results": {"notes": ["Where the gap without exact exchange is narrow or closed, as it is here, HSE06's electronic permittivity can be far off.", "The structure's stability wasn't tested in HSE06. In r²SCAN a vibration at Γ is imaginary, at 38i cm⁻¹.", "The remaining notes are on the crystal's structure and ground state.", "Without a U, the gap in r²SCAN of a compound with moments on an open d shell can be several times too narrow."]}, "run_times": {"this_property": ["HSE06 single point (16 atoms, 30 k-points, spin-polarised): 39 s on 16 vCPUs (AMD EPYC).", "HSE06 DFPT permittivity and Born charges with their ground state (16 atoms, 30 k-points, further k-points of its own for the field's response, spin-polarised): 12 min on 32 vCPUs (AMD EPYC).", "Together these used 6.5 vCPU-hours."]}}